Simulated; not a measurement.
{"formula": "Sr2SnSe3F2", "space_group": "Pnma", "property": "a calculation that gave no result", "of": {"calculation": "a core-hole calculation", "settings": {"element": "Sn", "functional": "hse06"}}, "method": {"name": "a core-hole calculation in HSE06, for the crystal as relaxed in r²SCAN", "program": "dft"}, "notes": ["The remaining notes are on the crystal's structure and ground state.", "The gap in r²SCAN is typically 20 to 30% too narrow, by our tests.", "With spin–orbit coupling a gap in r²SCAN is usually too narrow, so it needn't be nearer the real one than the gap without."], "caution": "The crystal's structure or ground state is in some doubt; see the notes after the results.", "structure": {"cell": {"a": 6.154, "b": 19.469, "c": 6.141}, "sites": [["Sr", "8d", 0.2458, 0.0688, 0.0042], ["Sn", "4c", 0.3517, 0.25, 0.4205], ["Se", "4c", 0.263, 0.25, 0.009], ["Se", "8d", 0.2418, 0.1301, 0.5122], ["F", "8d", 0.0013, 0.0007, 0.7465]], "relaxed_in": "r²SCAN", "starting_structure": "a measured one from the Crystallography Open Database"}, "ground_state": {"method": "r²SCAN", "program": "dft", "energy_above_hull_meV_per_atom": 0, "magnetic_order": "none"}, "notes_on_the_results": {"notes": ["The supercell needed more memory than a run is given here.", "The remaining notes are on the crystal's structure and ground state.", "The ground state's band edges weren't searched for again with spin–orbit coupling, so its gap with that may be too wide."]}, "run_times": {"this_calculation": ["HSE06 single point (32 atoms, 16 k-points): 62 s on 16 vCPUs (AMD EPYC).", "r²SCAN DFPT permittivity and Born charges with their ground state (32 atoms, 32 k-points, further k-points of its own for the field's response): 1.9 min on 16 vCPUs (AMD EPYC).", "pydefect, image-charge correction: 2 s on 4 vCPUs (AMD EPYC).", "HSE06 ΔSCF core-level binding energy from a ground state and a spin-polarised core-hole run, out of memory (128 atoms, 4 k-points): 62 s on 16 vCPUs (AMD EPYC).", "Together these used 64 vCPU-minutes."]}}